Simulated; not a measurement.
{"material": "amorphous SiO₂/largely crystalline HfO₂ with an oxide layer of Tm", "family": "dipole layers between amorphous silica and largely crystalline hafnia", "design": {"dopant": "Tm", "codopant": null, "share": 50}, "added_cations_1e14_per_cm2": {"Tm": 7.26}, "method": "Learned potentials made this structure. NEP89 quenched the two films, and PET-MAD relaxed them, and then, with every mass set to 25 u, melted the middle of the stack at 5000 K, held it at 3200 K for 4.5 ps, cooled it to 1400 K in 9 ps and then to 100 K, and relaxed it. r²SCAN in our DFT code at 500 eV (PAW, Γ point, dipole correction) then relaxed it for up to 12 steps, towards 0.12 eV/Å. Atoms tagged 0 stayed where the potentials put them, and those tagged 2 moved as one body. The undoped stacks' and crystalline oxides' values were calculated beforehand in our DFT code, with the same PAW files. A threshold shift is the vacuum step of a blank, which is the same stack with a layer of HfO₂, less this stack's. The learned potential is poor for open 4f shells, so it melted Lu in place of Tm, and only the DFT relaxation tells the two apart. There Tm is trivalent, with its 4f electrons held in the core, so their levels are left out of the gap.", "check_against_measurements": "This method missed its check: for six elements, differences between mean shifts were 0.32 V off, where 0.25 was allowed and predicting no change gives 0.44. That supports a large change's direction, and not its size. The other quantities are unchecked. No measured shift was compared for Tm.", "limits": "There is no silicon channel, gate metal or fixed charge, and the layer was put at the interface by hand. The potentials have no explicit long-range electrostatics. PET-MAD's energies favour large dipoles more than r²SCAN's do, so it probably exaggerates differences between layers. The slab's free faces can set its gap. The melt's height is fixed by an assumed volume for each oxide, which the added thickness mostly repeats.", "note": "This is one small glass. Its step scatters from glass to glass by 0.6 to 1.2 V, depending on the layer, so only the mean of many is a prediction. A state's shares are as our DFT code divides it among the atoms, and another division would give other shares.", "caution": "Some of these results are doubtful; see the notes after them.", "zero_of_the_shifts": "The blank only adds HfO₂ to HfO₂, which should shift nothing, yet its vacuum step lies 0.26 ± 0.05 V from that of the stack with no layer, for an unknown cause. So the zero of these shifts is unsure by about that much, and those from the blank were mostly more negative than the measured ones.", "threshold_shift_of_all_cells_V": {"mean": -0.266, "standard_error": 0.083, "cells": 126, "mean_from_the_stack_with_no_layer": -0.01}, "r2SCAN": {"vacuum_step_hafnia_less_silica_eV": -2.311, "slab_gap_eV": 3.61, "highest_filled_state_shares": {"O": 0.95, "Si": 0.03, "Hf": 0.0, "Tm": 0.02}, "lowest_empty_state_shares": {"O": 0.42, "Si": 0.0, "Hf": 0.57, "Tm": 0.01}, "threshold_shift_V": 0.889, "largest_force_left_eV_per_angstrom": 0.597, "dopants": {"Tm": {"effective_coordination_number": 5.03, "oxygen_bond_angstrom": 2.196, "share_of_its_oxygens_on_Si": 0.73, "share_of_its_oxygens_on_Hf": 0.33}}, "Si_O_Si_bridges": 37, "oxygens_on_one_Si": 22, "O_O_bonds": 0}, "structure_from_the_learned_potentials": {"cell_angstrom": [10.5, 10.5, 29.0], "elements": "O O Si O O O O O O Si Si O Si Si Si O O O Si O O O Si O O O Si Si O O Si O O O Si O Si O O Si O O O O O Si O Si O Si Si O O Si Si Si O O O O O Si O O O O Si Si O O O O Hf Hf O Hf O O Hf O Hf O O Hf Hf O Hf O Hf O O O O O O Hf O O O O O Hf O Hf O O Hf Hf O O Hf O O O O O O O O O Hf O O O O Hf O O Hf Hf Hf O O Hf O Hf Hf O O O O O Hf O Tm O O Tm Tm O O O O Tm Tm Tm O O O O Tm O Tm O", "tags": "10000100011111010100010000011110100100011101110110011100100100010010101011121212111122212122221111112211112121212221212212112212111122222222112211111111111111111111", "positions_angstrom": [[5.173, 4.163, 10.149], [2.27, 1.735, 8.352], [4.449, 5.534, 6.154], [8.019, 7.15, 5.161], [8.524, 3.012, 6.386], [0.782, 4.408, 10.351], [5.318, 6.712, 5.413], [0.569, 9.319, 8.601], [6.514, 10.289, 7.652], [2.901, 0.795, 9.531], [0.67, 7.934, 12.245], [5.832, 8.798, 9.73], [9.27, 1.952, 12.441], [1.279, 0.395, 12.113], [6.81, 8.898, 8.469], [8.808, 3.127, 13.48], [5.598, 1.404, 5.788], [8.344, 8.991, 9.106], [6.651, 0.181, 6.053], [6.735, 7.722, 7.359], [9.37, 0.597, 7.805], [0.493, 9.48, 11.851], [8.494, 4.187, 7.498], [1.124, 5.967, 8.277], [9.398, 8.479, 6.852], [2.342, 7.92, 7.13], [1.857, 1.486, 6.764], [9.775, 3.836, 10.11], [4.252, 1.194, 10.257], [1.648, 4.462, 14.584], [7.263, 10.07, 13.076], [7.057, 4.287, 8.199], [8.745, 4.944, 10.591], [2.818, 5.676, 6.06], [5.484, 4.293, 8.543], [3.374, 3.606, 12.428], [4.62, 2.615, 6.286], [8.17, 0.663, 5.617], [8.886, 5.684, 7.082], [5.969, 8.124, 11.182], [9.855, 7.518, 13.129], [3.836, 5.606, 13.895], [1.88, 10.378, 6.532], [4.591, 8.033, 11.985], [9.43, 2.474, 10.925], [1.359, 5.873, 9.923], [4.791, 5.529, 7.749], [3.134, 4.058, 13.975], [6.405, 6.577, 11.048], [1.972, 9.331, 7.765], [1.638, 6.504, 6.81], [6.27, 3.769, 12.826], [0.212, 1.38, 12.87], [7.537, 4.14, 13.716], [9.27, 1.555, 6.482], [6.573, 7.714, 5.739], [0.433, 6.981, 10.873], [0.367, 1.914, 6.205], [4.869, 4.063, 5.554], [8.015, 5.69, 13.497], [4.868, 2.918, 7.888], [9.285, 6.987, 6.2], [3.149, 9.836, 8.757], [3.781, 8.266, 15.318], [9.59, 3.572, 8.526], [6.321, 9.27, 5.267], [5.108, 8.089, 16.29], [9.541, 9.507, 8.108], [1.693, 0.86, 10.631], [3.066, 2.214, 5.967], [2.857, 6.09, 10.376], [0.346, 6.641, 5.809], [5.508, 3.914, 19.665], [8.619, 4.615, 19.74], [6.63, 0.392, 20.259], [3.183, 0.671, 22.301], [7.263, 8.761, 12.025], [8.432, 9.763, 21.823], [5.1, 9.563, 19.516], [6.681, 7.358, 23.836], [10.311, 1.666, 18.464], [1.507, 2.923, 17.969], [10.271, 5.765, 20.192], [7.441, 3.053, 17.024], [10.182, 5.919, 22.313], [3.178, 4.545, 23.786], [8.436, 3.254, 23.409], [5.866, 9.506, 16.232], [4.934, 8.506, 23.407], [6.87, 8.709, 19.024], [1.434, 7.035, 22.02], [4.931, 1.789, 22.016], [4.933, 7.037, 22.018], [3.18, 9.795, 23.769], [9.94, 8.473, 19.53], [8.324, 9.796, 19.74], [7.172, 4.158, 15.344], [1.406, 8.094, 18.01], [8.001, 9.461, 14.439], [10.231, 0.476, 20.18], [10.181, 7.357, 23.835], [3.183, 5.918, 22.313], [3.2, 8.552, 19.811], [1.509, 4.327, 19.693], [3.968, 3.289, 15.097], [2.934, 0.55, 20.204], [6.682, 5.921, 22.31], [3.095, 1.544, 18.544], [10.186, 2.104, 23.829], [7.151, 1.414, 16.129], [8.433, 8.509, 23.408], [7.328, 3.048, 19.185], [8.438, 4.513, 21.83], [1.437, 1.789, 22.011], [1.428, 9.76, 21.822], [10.178, 3.213, 19.761], [6.685, 9.801, 23.779], [3.039, 5.737, 20.072], [4.938, 9.762, 21.823], [10.187, 4.547, 23.787], [1.357, 9.482, 19.673], [3.183, 2.101, 23.836], [6.691, 5.448, 20.151], [3.364, 5.976, 16.695], [4.928, 4.511, 21.83], [4.932, 3.254, 23.411], [0.034, 6.409, 15.887], [6.683, 4.548, 23.781], [2.98, 6.943, 18.45], [7.688, 10.027, 16.409], [10.066, 7.076, 17.998], [5.6, 4.046, 17.67], [8.431, 7.038, 22.018], [10.184, 0.67, 22.303], [6.682, 2.107, 23.832], [1.433, 8.504, 23.407], [6.682, 0.672, 22.304], [3.185, 7.355, 23.839], [10.182, 9.799, 23.778], [8.434, 1.788, 22.016], [1.182, 5.53, 18.114], [3.532, 3.222, 19.572], [1.435, 3.253, 23.409], [1.433, 4.509, 21.828], [2.197, 6.696, 14.975], [1.39, 0.376, 18.143], [4.706, 0.512, 18.215], [8.501, 6.617, 11.606], [4.402, 5.667, 11.638], [5.73, 0.036, 13.188], [2.009, 7.747, 13.119], [6.132, 6.95, 15.741], [8.811, 5.427, 17.924], [3.935, 9.358, 13.481], [0.52, 4.303, 16.427], [4.982, 2.505, 11.63], [8.725, 0.382, 18.043], [4.653, 7.985, 17.87], [2.554, 0.266, 13.058], [9.478, 2.863, 16.966], [8.686, 7.217, 14.933], [8.874, 8.311, 16.819], [5.072, 5.008, 15.806], [8.142, 0.78, 12.463]]}, "structure_after_r2SCAN": {"cell_angstrom": [10.5, 10.5, 29.0], "elements": "O O Si O O O O O O Si Si O Si Si Si O O O Si O O O Si O O O Si Si O O Si O O O Si O Si O O Si O O O O O Si O Si O Si Si O O Si Si Si O O O O O Si O O O O Si Si O O O O Hf Hf O Hf O O Hf O Hf O O Hf Hf O Hf O Hf O O O O O O Hf O O O O O Hf O Hf O O Hf Hf O O Hf O O O O O O O O O Hf O O O O Hf O O Hf Hf Hf O O Hf O Hf Hf O O O O O Hf O Tm O O Tm Tm O O O O Tm Tm Tm O O O O Tm O Tm O", "tags": "10000100011111010100010000011110100100011101110110011100100100010010101011121212111122212122221111112211112121212221212212112212111122222222112211111111111111111111", "positions_angstrom": [[5.234, 4.092, 10.138], [2.27, 1.735, 8.352], [4.449, 5.534, 6.154], [8.019, 7.15, 5.161], [8.524, 3.012, 6.386], [0.856, 4.414, 10.334], [5.318, 6.712, 5.413], [0.569, 9.319, 8.601], [6.514, 10.289, 7.652], [2.972, 0.814, 9.494], [0.767, 7.986, 12.089], [5.796, 8.799, 9.699], [9.401, 1.911, 12.31], [1.404, 0.43, 12.097], [6.81, 8.898, 8.469], [8.825, 3.11, 13.25], [5.598, 1.404, 5.788], [8.347, 8.969, 9.112], [6.651, 0.181, 6.053], [6.735, 7.722, 7.359], [9.37, 0.597, 7.805], [0.628, 9.541, 11.737], [8.494, 4.187, 7.498], [1.124, 5.967, 8.277], [9.398, 8.479, 6.852], [2.342, 7.92, 7.13], [1.857, 1.486, 6.764], [9.874, 3.797, 10.088], [4.375, 1.181, 10.139], [1.636, 4.354, 14.392], [7.335, 10.105, 12.868], [7.057, 4.287, 8.199], [8.798, 4.796, 10.688], [2.818, 5.676, 6.06], [5.484, 4.293, 8.543], [3.395, 3.359, 12.33], [4.62, 2.615, 6.286], [8.17, 0.663, 5.617], [8.886, 5.684, 7.082], [6.014, 8.074, 11.112], [9.921, 7.587, 12.918], [3.825, 5.425, 13.72], [1.88, 10.378, 6.532], [4.713, 7.947, 12.022], [9.666, 2.364, 10.802], [1.455, 5.858, 9.886], [4.791, 5.529, 7.749], [3.107, 3.873, 13.832], [6.504, 6.561, 10.891], [1.972, 9.331, 7.765], [1.638, 6.504, 6.81], [6.215, 3.902, 12.784], [0.302, 1.361, 12.884], [7.625, 4.186, 13.491], [9.27, 1.555, 6.482], [6.573, 7.714, 5.739], [0.521, 7.015, 10.736], [0.367, 1.914, 6.205], [4.869, 4.063, 5.554], [8.125, 5.715, 13.265], [4.868, 2.918, 7.888], [9.285, 6.987, 6.2], [3.149, 9.836, 8.757], [3.708, 8.134, 15.136], [9.59, 3.572, 8.526], [6.321, 9.27, 5.267], [5.117, 8.005, 15.971], [9.541, 9.507, 8.108], [1.842, 0.954, 10.657], [3.066, 2.214, 5.967], [2.951, 6.056, 10.342], [0.346, 6.641, 5.809], [5.607, 3.929, 19.291], [8.739, 4.615, 19.317], [6.728, 0.367, 19.856], [3.3, 0.685, 21.876], [7.311, 8.754, 11.902], [8.549, 9.776, 21.398], [5.148, 9.65, 19.077], [6.798, 7.372, 23.411], [10.424, 1.672, 18.057], [1.58, 2.935, 17.564], [10.313, 5.836, 19.778], [7.47, 2.89, 16.708], [10.299, 5.932, 21.888], [3.295, 4.558, 23.361], [8.552, 3.268, 22.984], [5.731, 9.461, 15.605], [5.05, 8.519, 22.982], [6.978, 8.982, 18.274], [1.55, 7.048, 21.595], [5.048, 1.803, 21.591], [5.05, 7.051, 21.593], [3.297, 9.809, 23.344], [10.048, 8.526, 19.169], [8.462, 9.845, 19.305], [7.335, 4.142, 15.136], [1.52, 8.1, 17.659], [8.018, 9.478, 14.243], [10.332, 0.506, 19.767], [10.298, 7.371, 23.41], [3.299, 5.932, 21.888], [3.299, 8.565, 19.465], [1.682, 4.288, 19.271], [3.953, 3.149, 14.987], [3.115, 0.566, 19.731], [6.798, 5.935, 21.885], [3.202, 1.584, 18.031], [10.303, 2.118, 23.404], [7.093, 1.302, 15.778], [8.549, 8.522, 22.982], [7.407, 3.029, 18.887], [8.554, 4.527, 21.405], [1.553, 1.802, 21.586], [1.545, 9.774, 21.397], [10.307, 3.244, 19.351], [6.802, 9.814, 23.354], [3.202, 5.711, 19.697], [5.055, 9.775, 21.398], [10.304, 4.56, 23.362], [1.49, 9.508, 19.256], [3.299, 2.115, 23.411], [6.81, 5.474, 19.717], [3.592, 5.938, 16.452], [5.045, 4.524, 21.405], [5.049, 3.268, 22.986], [0.121, 6.471, 15.584], [6.8, 4.561, 23.356], [3.098, 6.944, 18.108], [7.553, 9.927, 16.215], [10.192, 7.108, 17.662], [5.666, 3.917, 17.317], [8.548, 7.051, 21.593], [10.301, 0.683, 21.878], [6.799, 2.121, 23.407], [1.55, 8.518, 22.982], [6.799, 0.686, 21.879], [3.302, 7.368, 23.414], [10.299, 9.812, 23.353], [8.551, 1.802, 21.591], [1.327, 5.542, 17.762], [3.601, 3.201, 19.172], [1.552, 3.267, 22.984], [1.55, 4.523, 21.402], [2.232, 6.598, 14.716], [1.513, 0.386, 17.724], [4.828, 0.546, 17.731], [8.636, 6.658, 11.341], [4.536, 5.549, 11.564], [5.82, 0.201, 12.866], [2.098, 7.765, 12.955], [6.191, 6.902, 15.451], [9.024, 5.375, 17.49], [4.092, 9.403, 13.447], [0.397, 4.345, 16.147], [5.095, 2.268, 11.695], [8.794, 0.463, 17.654], [4.776, 8.027, 17.58], [2.663, 0.294, 13.072], [9.49, 2.794, 16.622], [8.735, 7.276, 14.661], [8.946, 8.322, 16.553], [5.185, 4.904, 15.443], [8.277, 0.745, 12.245]]}, "notes_on_the_results": {"known_limit": "Where our DFT code holds a lanthanide's 4f shell in the core, it uses pslibrary's PAW files with an added f projector. That projector was set by agreement with VASP, so a repeat in VASP isn't wholly independent. "}, "run_times": ["melt and quench of 2 cells with the learned potential PET-MAD, 64 runs (164 atoms): 2,026 to 4,630 s each on 4 vCPUs (AMD EPYC, Intel Xeon).", "r²SCAN relaxation in our DFT code, 127 runs (164 atoms): 117 to 1,345 s each on 16 vCPUs (AMD EPYC, Intel Xeon).", "HSE06 single point in our DFT code, 4 runs (164 atoms): 503 to 930 s each on 16 vCPUs (AMD EPYC, Intel Xeon)."]}